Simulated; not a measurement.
{"formula": "La5Si2P2", "space_group": "Cmce", "property": "vacancy", "of": {"defect": "P vacancy", "charge": 0}, "method": {"name": "r²SCAN+rVV10 supercell, relaxed in a fixed cell", "program": "dft", "known_error": "In 25 pure metals the vacancy's energy was 0.3 eV from the measured one on average and up to 1.1 eV off; no alloy or metallic compound was checked, and of magnetic compounds only two oxides, whose O vacancies were 0.3 and 0.9 eV too high."}, "notes": ["It is in a ferromagnetic supercell of 54 atoms that repeats every 11.3 Å.", "In the compound the chemical potential of P is at most its element's, and wherever it is lower, the vacancy costs less by as much."], "caution": "The crystal's structure or ground state is in some doubt; see the notes after the results.", "values": {"formation_energy_with_its_atom_put_in_its_element_eV": 4.25, "the_same_with_no_atom_moved_eV": 4.32, "element_as": "black P (space group Cmce; measured enthalpies usually start from red P or else from white P, which lies higher)", "change_of_net_moment_muB": 1.7}, "structure": {"cell": {"a": 15.098, "b": 7.925, "c": 8.039}, "sites": [["La", "4a", 0, 0, 0], ["La", "16g", 0.1428, 0.1762, 0.3305], ["Si", "8f", 0, 0.1107, 0.6109], ["P", "8d", 0.2, 0, 0]], "relaxed_in": "r²SCAN+rVV10", "starting_structure": "a calculated one from the Alexandria database"}, "ground_state": {"method": "r²SCAN+rVV10", "program": "dft", "energy_above_hull_meV_per_atom": 14, "magnetic_order": "ferromagnetic", "kind_of_order_is_decided_in_this_method": false}, "notes_on_the_results": {"notes": ["Relaxing moves the nearest atoms: 7 La by between 0.06 Å inwards and 0.07 Å outwards.", "A learned potential (PET-OMat) gave DFT its first guess, and found no other low minimum by pushing the atoms around this vacancy.", "The remaining notes are on the crystal's structure and ground state.", "The magnetic order is undecided, since the lowest states are too close to rank with confidence. DFT often gives a metal weak moments that the real one lacks, so this one's may not be real."]}, "run_times": {"this_property": ["The learned potential PET-OMat, relaxations of a supercell with a vacancy (53 atoms, 1 defect position): 26 s on 16 vCPUs (AMD EPYC).", "r²SCAN+rVV10 relaxation in a fixed cell, 2 runs (12 k-points, spin-polarised, 4 steps): 70 s (54 atoms) and 5.7 min (53 atoms) on 16 vCPUs.", "r²SCAN+rVV10 single point, 4 runs (spin-polarised): from 21 s (18 atoms, 36 k-points) to 25 min (53 atoms, 96 k-points) on 16 vCPUs, summing to 27 min.", "Together these used 9.3 vCPU-hours.", "Its runs, timed or not, include those on the perfect crystal, but not any shared ones behind its element's energy."]}}